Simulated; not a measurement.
{"material": "amorphous Al₃O₃N", "defect": "interstitial Ag", "method": "These results are calculated by density functional theory, in the hybrid HSE06 unless a key names another functional. The film is modelled by 6 periodic cells, with no surface, which were chosen from 12 for a low energy and a wide gap. First the learned potential PET-MAD-S 1.6 quenched them from the melt at about 60 K/ps, with springs to keep hot anions from pairing. r²SCAN then aged each by keeping whichever of over 100 local disturbances lowered it, and r²SCAN+rVV10 relaxed it to zero stress. Plain r²SCAN then relaxed its atoms once more. Each site is a random hollow of a cell. The film only relaxes about the defect, and isn't melted or annealed with it, so an impurity that was there during growth may be bonded otherwise. The search can move the defect by a bond or more, and to another place at each charge. Our plane-wave PAW DFT code relaxed each charge at fixed volume and spin, first in r²SCAN (500 eV) from distorted starts and from the neighbouring charges' structures, and then in HSE06 (450 eV) from the best of those, and at some sites also from the bond that two holes make in the cell with nothing added, at the k-point (¼, ¼, ¼), with Γ too for the band edges. Spin–orbit coupling and zero-point motion are left out. Charged cells have Kumagai and Oba's correction, and vertical levels that of Gake et al., both in our own code, with the film's dielectric constants from perturbation theory in r²SCAN, at Γ in one to three of its cells. A carrier that is trapped away from the defect gets a point charge of its own, even in a neutral cell. Where such a neutral has one pair and no spin, the defect's point charge is shifted by the dipole of the ions' moves. With a distant carrier the correction is rough, and can be off by more than the error stated below.", "known_error": "In our tests, mostly on vacancies, H and main-group guests in oxides and nitrides, a site's thermodynamic level in HSE06 moved by 0.05 eV in VASP at the same structures (root mean square), by 0.2 in a cell four times as large, and by 0.2 with 60% more starts, which moved a mean of six sites by 0.1. Most hardly moved, and a few by 1 eV or more. Those starts moved HSE06's vertical levels by 0.4 eV, and formation energies in both HSE06 and r²SCAN by 0.2, apart from two sites in Si₃N₄. Where we compared them, HSE06's gaps of such cells lay from about 1.5 eV under measured ones (SiO₂ and AlN) to about 1 over (Nb₂O₅), so whether a level near an edge is in a real film's gap isn't settled.", "check_against_measurements": "We found no measured level of an identified defect in an amorphous nitride. In HSE06, eleven vertical levels in amorphous oxides were 0.9 eV from measured absorption, photoemission and detrapping energies (root mean square), which misses our bar of 0.6, though an absorption also has the attraction that these leave out. The error in a change was 1.2 eV, against 2.1 for predicting none. HSE06's thermodynamic levels in two silicate glasses failed against redox potentials in melts: under 80% of pairs were in order, and changes were worse than predicting none. A melt compensates each charge and these cells don't, and the errors follow the defect's charge, by about 1 eV for each unit.", "definitions": "A level is the Fermi level at which two relaxed charges are equal in energy, whatever barrier lies between them. A vertical level keeps the atoms of its first charge, and has no attraction between electron and hole. Each method's edges are its own highest filled and lowest empty levels of the same cell with nothing added. They can be tail states, and they and the film's own traps can lie on the miscoordinated atoms that a fast quench leaves. U is the level at which a charge gains an electron less that at which it loses one. It is given only at sites where every carrier is on or beside the defect, and the spin on the Ag changes in both steps with no bond between anions made or broken, so its mean needn't be the difference of the mean levels. A carrier counts as spread if under about half of it lies in a sphere of 15 atoms' volume. So small a cell can't hold a shallow, hydrogen-like state. A state with no unpaired electron is spin-restricted. Each method has its own state of each charge, which is the lowest that it found before any correction, except that one with a spread carrier has to be 0.7 eV lower to count, and one with a carrier trapped elsewhere 0.5 eV. Charges that weren't tried can be lower, as the film itself can trap further carriers. A bond is any contact within 0.45 Å of the covalent radii's sum that no third atom bridges at over 80°. But two cations, or two anions, that have two N or O neighbours in common count as bonded only if they share a filled orbital near the gap. Formation energies have the Fermi level at the method's own valence edge, and exchange atoms with fcc Ag. They leave out what the glass itself gained, where undoing the defect shows a gain. If the Ag held all the change, its formal valence would be the charge.", "charges_tried": ["+3", "+2", "+1", "0", "−1"], "sites": 6, "levels": [{"charges": "+3/+2", "above_valence_edge_in_hse06_ev": null, "below_conduction_edge_in_hse06_ev": null, "above_valence_edge_by_site_in_hse06_ev": [1.35, 0.59, 1.61, null, null, null], "above_valence_edge_in_r2scan_ev": null, "notes_on_hse06": ["At 3 of the 6 sites there is no value, as our model of point charges can't reliably place the carriers of charge +3.", "At 2 of the 6 sites a carrier lies mainly on the film's atoms beyond the defect's first neighbours at charge +3 and +2, in a trap that the film has anyway or that the defect made.", "At 1 of the 6 sites a carrier lies mainly on the film's atoms beyond the defect's first neighbours at charge +3, in a trap that the film has anyway or that the defect made."]}, {"charges": "+2/+1", "above_valence_edge_in_hse06_ev": {"mean": 0.55, "standard_deviation": 0.31, "sites": 6}, "below_conduction_edge_in_hse06_ev": {"mean": 4.02, "standard_deviation": 0.31, "sites": 6}, "above_valence_edge_by_site_in_hse06_ev": [1.04, 0.51, 0.77, 0.22, 0.46, 0.28], "above_valence_edge_where_all_carriers_are_on_or_beside_the_defect_in_hse06_ev": {"mean": 0.4, "standard_deviation": 0.15, "sites": 3}, "above_valence_edge_in_r2scan_ev": {"mean": -0.03, "standard_deviation": 0.28, "sites": 6}, "notes_on_hse06": ["At 3 of the 6 sites a carrier lies mainly on the film's atoms beyond the defect's first neighbours at charge +2, in a trap that the film has anyway or that the defect made.", "At 1 of the 6 sites the spin changes on the atoms beside the Ag, and hardly on the Ag itself."]}, {"charges": "+1/0", "above_valence_edge_in_hse06_ev": {"mean": 3.8, "standard_deviation": 0.49, "sites": 6}, "below_conduction_edge_in_hse06_ev": {"mean": 0.77, "standard_deviation": 0.46, "sites": 6}, "above_valence_edge_by_site_in_hse06_ev": [4.45, 4.15, 3.56, 3.28, 4.04, 3.29], "above_valence_edge_in_r2scan_ev": {"mean": 3.05, "standard_deviation": 0.47, "sites": 6}}, {"charges": "0/−1", "above_valence_edge_in_hse06_ev": {"mean": 3.47, "standard_deviation": 0.22, "sites": 6}, "below_conduction_edge_in_hse06_ev": {"mean": 1.1, "standard_deviation": 0.34, "sites": 6}, "above_valence_edge_by_site_in_hse06_ev": [3.44, 3.68, 3.49, 3.14, 3.74, 3.35], "above_valence_edge_in_r2scan_ev": {"mean": 2.79, "standard_deviation": 0.2, "sites": 6}}, {"charges": "+3/+1", "above_valence_edge_in_hse06_ev": null, "below_conduction_edge_in_hse06_ev": null, "above_valence_edge_by_site_in_hse06_ev": [1.19, 0.55, 1.19, null, null, null], "above_valence_edge_in_r2scan_ev": null, "notes_on_hse06": ["At 3 of the 6 sites a carrier lies mainly on the film's atoms beyond the defect's first neighbours at charge +3, in a trap that the film has anyway or that the defect made.", "At 3 of the 6 sites there is no value, as our model of point charges can't reliably place the carriers of charge +3."]}, {"charges": "+1/−1", "above_valence_edge_in_hse06_ev": {"mean": 3.64, "standard_deviation": 0.33, "sites": 6}, "below_conduction_edge_in_hse06_ev": {"mean": 0.94, "standard_deviation": 0.36, "sites": 6}, "above_valence_edge_by_site_in_hse06_ev": [3.95, 3.92, 3.52, 3.21, 3.89, 3.32], "above_valence_edge_in_r2scan_ev": {"mean": 2.92, "standard_deviation": 0.31, "sites": 6}}], "vertical_levels": [{"from_charge": "+2", "to_charge": "+1", "above_valence_edge_in_hse06_ev": {"mean": 1.74, "standard_deviation": 0.19, "sites": 3}, "below_conduction_edge_in_hse06_ev": {"mean": 2.89, "standard_deviation": 0.28, "sites": 3}, "above_valence_edge_by_site_in_hse06_ev": [null, 1.69, null, 1.57, 1.95, null], "notes_on_hse06": ["At 3 of the 6 sites there is no value, as a carrier lay away from the defect, the orbital nearest the gap wasn't the defect's, the changed state wasn't found on it, or a calculation failed. Any mean leaves such sites out."]}, {"from_charge": "+1", "to_charge": "+2", "above_valence_edge_in_hse06_ev": {"mean": -0.77, "sites": 1}, "below_conduction_edge_in_hse06_ev": {"mean": 5.53, "sites": 1}, "above_valence_edge_by_site_in_hse06_ev": [null, -0.77, null, null, null, null], "notes_on_hse06": ["At 5 of the 6 sites there is no value, as a carrier lay away from the defect, the orbital nearest the gap wasn't the defect's, the changed state wasn't found on it, or a calculation failed. Any mean leaves such sites out.", "At 1 of the 6 sites it lies within the valence band."]}, {"from_charge": "+1", "to_charge": "0", "above_valence_edge_in_hse06_ev": {"mean": 4.61, "standard_deviation": 0.29, "sites": 2}, "below_conduction_edge_in_hse06_ev": {"mean": 0.14, "standard_deviation": 0.09, "sites": 2}, "above_valence_edge_by_site_in_hse06_ev": [null, null, 4.82, 4.41, null, null], "notes_on_hse06": ["At 4 of the 6 sites there is no value, as a carrier lay away from the defect, the orbital nearest the gap wasn't the defect's, the changed state wasn't found on it, or a calculation failed. Any mean leaves such sites out."]}, {"from_charge": "0", "to_charge": "+1", "above_valence_edge_in_hse06_ev": {"mean": 2.44, "standard_deviation": 0.44, "sites": 6}, "below_conduction_edge_in_hse06_ev": {"mean": 2.13, "standard_deviation": 0.46, "sites": 6}, "above_valence_edge_by_site_in_hse06_ev": [2.99, 2.89, 2.05, 2.05, 2.59, 2.07]}, {"from_charge": "0", "to_charge": "−1", "above_valence_edge_in_hse06_ev": {"mean": 4.74, "standard_deviation": 0.32, "sites": 4}, "below_conduction_edge_in_hse06_ev": {"mean": -0.04, "standard_deviation": 0.36, "sites": 4}, "above_valence_edge_by_site_in_hse06_ev": [null, 5.17, 4.53, 4.46, 4.8, null], "notes_on_hse06": ["At 2 of the 6 sites there is no value, as a carrier lay away from the defect, the orbital nearest the gap wasn't the defect's, the changed state wasn't found on it, or a calculation failed. Any mean leaves such sites out.", "At 2 of the 6 sites it lies within the conduction band."]}, {"from_charge": "−1", "to_charge": "0", "above_valence_edge_in_hse06_ev": {"mean": 2.1, "standard_deviation": 0.36, "sites": 6}, "below_conduction_edge_in_hse06_ev": {"mean": 2.47, "standard_deviation": 0.5, "sites": 6}, "above_valence_edge_by_site_in_hse06_ev": [1.59, 1.99, 2.44, 1.86, 2.53, 2.2]}], "u_by_charge_in_hse06_ev": {"+1": {"mean": 3.35, "standard_deviation": 0.41, "sites": 2}, "0": {"mean": -0.32, "standard_deviation": 0.38, "sites": 6}}, "states_in_hse06": [{"charge": "+3", "sites_by_where_its_carriers_lie": {"some trapped elsewhere in the film": 6}, "sites_where_it_is_the_lowest_of_the_charges_tried_somewhere_in_the_gap": 3, "sites_where_the_lowest_charge_is_unknown_as_one_has_no_energy": 3, "sites_by_unpaired_electrons": {"0": 6}, "sites_with_a_new_bond_between_anions": {"N–O": 4, "N–N": 2}, "bonds_of_the_added_Ag": {"O": {"mean_number": 2.7, "mean_length_angstrom": 2.32}, "Al": {"mean_number": 1.0, "mean_length_angstrom": 2.68}, "N": {"mean_number": 0.8, "mean_length_angstrom": 2.39}}, "formation_energy_in_r2scan_ev": null}, {"charge": "+2", "sites_by_where_its_carriers_lie": {"some trapped elsewhere in the film": 3, "on or beside the defect": 3}, "sites_where_it_is_the_lowest_of_the_charges_tried_somewhere_in_the_gap": 0, "sites_where_the_lowest_charge_is_unknown_as_one_has_no_energy": 3, "sites_by_unpaired_electrons": {"1": 6}, "sites_by_element_with_most_spin": {"N": 6}, "the_guests_spin_and_bonds_are_of": "the 3 of these sites with no carrier elsewhere", "spin_on_the_added_Ag_where_the_state_has_unpaired_electrons": {"mean": 0.22, "standard_deviation": 0.12, "sites": 3}, "bonds_of_the_added_Ag": {"O": {"mean_number": 3.0, "mean_length_angstrom": 2.33}, "N": {"mean_number": 1.3, "mean_length_angstrom": 2.29}, "Al": {"mean_number": 0.3, "mean_length_angstrom": 2.6}}, "formation_energy_in_r2scan_ev": {"mean": 0.71, "standard_deviation": 0.56, "sites": 6}}, {"charge": "+1", "sites_by_where_its_carriers_lie": {"on or beside the defect": 6}, "sites_where_it_is_the_lowest_of_the_charges_tried_somewhere_in_the_gap": 3, "sites_where_the_lowest_charge_is_unknown_as_one_has_no_energy": 3, "sites_by_unpaired_electrons": {"0": 6}, "bonds_of_the_added_Ag": {"O": {"mean_number": 2.8, "mean_length_angstrom": 2.35}, "N": {"mean_number": 0.8, "mean_length_angstrom": 2.43}, "Al": {"mean_number": 0.7, "mean_length_angstrom": 2.66}}, "formation_energy_in_r2scan_ev": {"mean": 0.68, "standard_deviation": 0.32, "sites": 6}}, {"charge": "0", "sites_by_where_its_carriers_lie": {"on or beside the defect": 6}, "sites_where_it_is_the_lowest_of_the_charges_tried_somewhere_in_the_gap": 0, "sites_where_the_lowest_charge_is_unknown_as_one_has_no_energy": 3, "sites_by_unpaired_electrons": {"1": 6}, "sites_by_element_with_most_spin": {"Ag": 6}, "spin_on_the_added_Ag_where_the_state_has_unpaired_electrons": {"mean": 0.31, "standard_deviation": 0.04, "sites": 6}, "bonds_of_the_added_Ag": {"O": {"mean_number": 2.2, "mean_length_angstrom": 2.38}, "Al": {"mean_number": 2.2, "mean_length_angstrom": 2.73}, "N": {"mean_number": 0.3, "mean_length_angstrom": 2.52}}, "formation_energy_in_r2scan_ev": {"mean": 3.73, "standard_deviation": 0.25, "sites": 6}}, {"charge": "−1", "sites_by_where_its_carriers_lie": {"on or beside the defect": 6}, "sites_where_it_is_the_lowest_of_the_charges_tried_somewhere_in_the_gap": 3, "sites_where_the_lowest_charge_is_unknown_as_one_has_no_energy": 3, "sites_by_unpaired_electrons": {"0": 6}, "bonds_of_the_added_Ag": {"Al": {"mean_number": 3.5, "mean_length_angstrom": 2.67}, "O": {"mean_number": 2.0, "mean_length_angstrom": 2.39}, "N": {"mean_number": 0.2, "mean_length_angstrom": 2.58}}, "formation_energy_in_r2scan_ev": {"mean": 6.51, "standard_deviation": 0.44, "sites": 6}}], "film": {"cells": 6, "atoms_in_a_cell": {"Al": 48, "N": 16, "O": 48}, "atoms_of_all_its_cells_by_number_of_bonds_in_r2scan": {"Al": {"4": 186, "5": 93, "6": 9}, "N": {"3": 4, "4": 92}, "O": {"2": 8, "3": 255, "4": 25}}, "density_in_r2scan_rvv10_g_per_cm3": 3.16, "static_dielectric_constant_in_r2scan": 9.03, "electronic_dielectric_constant_in_r2scan": 3.19, "gap_in_hse06_ev": 4.57, "gap_in_r2scan_ev": 3.68, "cells_found_to_trap_one_hole_stably_with_nothing_added_in_hse06": "6 of 6", "level_of_that_hole_above_valence_edge_in_hse06_ev": {"mean": 0.97, "standard_deviation": 0.38, "sites": 6}, "cells_found_to_trap_one_electron_stably_with_nothing_added_in_hse06": "0 of 6"}, "run_times": ["a batch of r²SCAN relaxations in our DFT code, 175 runs (112 to 113 atoms): 11 to 589 s each on 16 vCPUs (AMD EPYC).", "a batch of r²SCAN single points in our DFT code, 6 runs (112 atoms): 9 to 14 s each on 16 vCPUs (AMD EPYC).", "a batch of HSE06 relaxations in our DFT code, 44 runs (112 to 113 atoms): 38 to 715 s each on 16 vCPUs (AMD EPYC).", "a batch of HSE06 single points in our DFT code, 12 runs (112 to 113 atoms): 21 to 622 s each on 16 vCPUs (AMD EPYC).", "a further HSE06 relaxation in our DFT code, 7 runs (113 atoms): 63 to 507 s each on 16 vCPUs (Intel Xeon).", "a further r²SCAN relaxation in our DFT code, 6 runs (113 atoms): 13 to 74 s each on 16 vCPUs (Intel Xeon)."]}